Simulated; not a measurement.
{"formula": "MgSiAsP", "space_group": "Cc", "property": "lattice thermal conductivity", "of": {"temperature_K": 600}, "method": {"name": "the phonons' Boltzmann equation with three-phonon, four-phonon and isotope scattering, and wave-like tunnelling between branches, on forces from r²SCAN", "program": "The DFT code, phono3py 4.13 and FourPhonon 1.3, with our own scripts for the force constants", "known_error": "In our test of r²SCAN near 300 K on 44 crystals that are bonded in three dimensions, it lay typically 13% above single crystals' measured values and 50% above polycrystals', and one in ten was off by a factor of 2."}, "notes": ["As and P are ordered here on sites with like surroundings, over which a real sample may mix them at random. The conductivity is the ordered model's. Scattering by disorder is left out, so the disordered alloy's may be several times lower, above all where it mixes unlike masses.", "The conductivity is a mean over directions, for the perfect lattice as it is at 0 K, whether or not that survives to this temperature.", "The force constants were fitted to the forces in 178 randomly displaced supercells, with Born charges found by perturbation theory with r²SCAN.", "The strongest bonds set the cubic forces' share, which says little of a loosely held atom.", "The carriers' medians are weighted by the heat that each mode carries, and that of the free path needn't be the product of the other two. These medians follow whichever modes still carry the heat, so more scattering can raise them.", "Branches are counted from the lowest at each wavevector.", "The phonons' mesh has 1,782 wavevectors, and a listed mode's share of the heat is that of all its equivalent wavevectors together. The modes nearest Γ also stand for the longer waves that the mesh misses, so their shares, and those of the lowest frequencies, depend on the mesh.", "Tunnelling between branches is in the conductivity, and is left out of the shares of the heat and of the medians.", "The grains' walls are taken to scatter every phonon. The values by axis within one grain have the bulk crystal's tunnelling.", "Wavevectors q are in the reciprocal axes of the conventional cell.", "The remaining notes are on the crystal's structure and ground state.", "The gap in r²SCAN is typically 20 to 30% too narrow, by our tests."], "structure": {"cell": {"a": 8.232, "b": 8.232, "c": 6.594, "beta": 127.78}, "sites": [["Mg", "4a", 0, 0.1317, 0], ["Si", "4a", 0.0118, 0.3802, 0.4996], ["As", "4a", 0.1519, 0.1429, 0.7494], ["P", "4a", 0.1127, 0.3969, 0.2502]], "relaxed_in": "r²SCAN", "starting_structure": "a calculated one from the Open Quantum Materials Database"}, "values": {"conductivity_W_per_m_K": 8.1, "conductivity_by_axis_W_per_m_K": {"a": 8.2, "b": 7.3, "c": 7.9}, "principal_conductivities_W_per_m_K": [7.3, 7.8, 9.3], "isotopically_pure_conductivity_W_per_m_K": 8.2, "conductivity_in_100_nm_grains_W_per_m_K": 4.3, "conductivity_by_axis_within_one_100_nm_grain_W_per_m_K": {"a": 4.4, "b": 4.0, "c": 4.1}, "frequency_below_which_heat_is_carried_in_100_nm_grains_cm-1": {"50%": 74, "90%": 171}, "percent_of_heat_by_the_lowest_three_branches_in_100_nm_grains": 65, "lattice_thermal_diffusivity_mm2_per_s": 4.5, "isochoric_heat_capacity_MJ_per_m3_K": 1.8, "heat_carriers": {"median_free_path_nm": 93, "median_speed_km_per_s": 3.4, "median_lifetime_ps": 22, "percent_of_heat_capacity_that_carries_half_the_heat": 0.57}, "frequency_below_which_heat_is_carried_cm-1": {"50%": 51, "90%": 136}, "percent_of_heat_by_frequency_cm-1": {"0 to 20": 7, "20 to 40": 30, "40 to 60": 21, "60 to 80": 17, "80 to 100": 7, "100 to 120": 5, "120 to 140": 4, "140 to 160": 3, "160 to 180": 1, "over 180": 5}, "percent_of_heat_by_branch": {"1": 29, "2": 30, "3": 22, "4": 3, "5": 3, "6": 2, "7 to 24": 10}, "modes_that_carry_the_most_heat": [{"branch": 1, "at": "q = (0, 0, 1/11)", "equivalent_wavevectors": 2, "frequency_cm-1": 24, "speed_km_per_s": 4.0, "lifetime_ps": 200, "percent_of_heat": 2.2}, {"branch": 1, "at": "q = (1/9, 0, −1/11)", "equivalent_wavevectors": 2, "frequency_cm-1": 16, "speed_km_per_s": 4.2, "lifetime_ps": 180, "percent_of_heat": 1.9}, {"branch": 3, "at": "q = (1/9, 0, −1/11)", "equivalent_wavevectors": 2, "frequency_cm-1": 35, "speed_km_per_s": 6.8, "lifetime_ps": 68, "percent_of_heat": 1.9}, {"branch": 3, "at": "q = (1/9, 1/9, −1/11)", "equivalent_wavevectors": 4, "frequency_cm-1": 44, "speed_km_per_s": 6.3, "lifetime_ps": 46, "percent_of_heat": 1.9}, {"branch": 3, "at": "q = (1/9, 0, 0)", "equivalent_wavevectors": 2, "frequency_cm-1": 39, "speed_km_per_s": 6.7, "lifetime_ps": 62, "percent_of_heat": 1.8}, {"branch": 3, "at": "q = (0, 1/9, 0)", "equivalent_wavevectors": 2, "frequency_cm-1": 28, "speed_km_per_s": 6.2, "lifetime_ps": 86, "percent_of_heat": 1.8}, {"branch": 1, "at": "q = (1/9, 1/9, −1/11)", "equivalent_wavevectors": 4, "frequency_cm-1": 23, "speed_km_per_s": 4.1, "lifetime_ps": 100, "percent_of_heat": 1.8}, {"branch": 2, "at": "q = (0, 1/9, 1/11)", "equivalent_wavevectors": 4, "frequency_cm-1": 27, "speed_km_per_s": 3.7, "lifetime_ps": 120, "percent_of_heat": 1.7}], "heat_capacity_weighted_anharmonic_linewidth_percent_of_frequency": 1.7, "cubic_forces_at_classical_thermal_displacements_percent_of_harmonic": 23, "four_phonon_percent_of_heat_carrying_phonons_scattering": 12, "tunnelling_percent_of_conductivity": 2}, "ground_state": {"method": "r²SCAN", "program": "dft", "energy_above_hull_meV_per_atom": 2, "magnetic_order": "none"}, "notes_on_the_results": {"notes": ["The direction of the lowest principal value lies along b.", "The conductivity would be 14% higher without four-phonon scattering, and unchanged in the relaxation-time approximation.", "Our own correction for the longest sound waves, which phono3py's mesh samples poorly, gives 13% of the conductivity.", "Tunnelling isn't calculated again for the mean values without four-phonon scattering, with one isotope of each element and in grains, but is held at 0.14 W/(m K).", "By the fitted force constants, the lowest optical mode at Γ is 100 cm⁻¹, with 63% of its kinetic energy on As, 22% on Mg and 11% on P; and the lowest mode of the waves that double the cell, at q = (1/2, 1/2, 1/2), is 66 cm⁻¹, with 68% of its kinetic energy on As, 13% on Mg and 13% on Si.", "A separate calculation of its harmonic spectrum, by frozen waves, found no imaginary mode at its own wavevectors."]}, "run_times": {"this_property": ["Drawing of randomly displaced supercells: 1 s on 4 vCPUs (AMD EPYC).", "r²SCAN single point, 62 runs: from 8 s to 25 s (both of those: 40 atoms, 2×2×2 k-mesh) on 16 vCPUs, summing to 11 min.", "r²SCAN single point, 120 runs: from 8 s (24 atoms, 9 k-points) to 28 s (32 atoms, 12 k-points) on 4 vCPUs (AMD EPYC), summing to 31 min.", "r²SCAN DFPT permittivity and Born charges with their ground state (8 atoms, 80 k-points, further k-points of its own for the field's response): 27 s on 16 vCPUs (AMD EPYC).", "phono3py and FourPhonon, phonon Boltzmann transport with three-phonon scattering and randomly sampled four-phonon processes, after a fit of force constants to given forces (8 atoms, 1,782 three-phonon q-points): 7.8 min on 16 vCPUs (AMD EPYC).", "Together these used 7.3 vCPU-hours."]}}